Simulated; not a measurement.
{"formula": "Rb2HgPuO6", "space_group": "C2/m", "property": "magnetic ground state among collinear orders", "method": {"name": "r²SCAN", "program": "dft", "known_error": "On compounds of Ce, Yb and the actinides in our tests, it told rightly whether a magnet has a net moment or is an antiferromagnet in 29 of 41, and gave moments to 30 of 43 that have no magnetic order."}, "notes": ["The moments are spins alone, and a site's is that within a sphere whose radius is about 0.4 of its atom's shortest bond.", "A label such as O1 counts that element's sites, in the structure's order.", "The values with spin–orbit coupling rest on a further run, with no atom moved and the spins started along c. All the others leave it out. A small change in an actinide's spin doesn't show that the coupling matters little.", "A partly filled 5f shell has several states in r²SCAN, and a calculation can end in one that is up to 0.1 eV per atom above the lowest, with another gap and another ranking of the magnetic orders.", "The moments on plutonium are the spins alone, without the orbital moment, which opposes the spin and is usually as large or larger. The real moments on plutonium, and their order, may be quite different, or they may vanish.", "r²SCAN can give a metal moments that are too large, or that the real one lacks, and can choose the wrong order."], "caution": "Some of these results are doubtful; see the notes after them.", "values": {"magnetic_order": "ferromagnetic", "kind_of_order_is_decided_in_this_method": true, "net_moment_μB_per_formula_unit": 2.0, "magnetisation_T": 0.13, "site_moments_μB": {"Hg": 0.05, "Pu": 1.08, "O1": 0.05, "O2": 0.18, "O3": 0.04}, "spin_polarisation_at_fermi_level_percent": -100, "whole_band_gap_of_the_insulating_spin_eV": 2.08, "with_spin_orbit": {"sizes_of_spin_moments_μB": {"Pu": 1.05, "O": 0.06}, "net_spin_moment_μB_per_formula_unit": 1.78}, "without_it_on_the_same_k_points": {"sizes_of_spin_moments_μB": {"Pu": 1.08, "O": {"from": 0.04, "to": 0.18}}, "net_spin_moment_μB_per_formula_unit": 2.0}, "list_of_orders": [{"order": "parallel spins", "energy_meV_per_magnetic_atom": 0}, {"order": "spins opposed in none of the Pu–Pu pairs at 6.15 Å and all at 6.17 Å", "energy_meV_per_magnetic_atom": 6.4}, {"order": "spins opposed in all of the Pu–Pu pairs at 6.15 Å and none at 6.17 Å", "energy_meV_per_magnetic_atom": 6.8}, {"order": "spins opposed in all of the Pu–Pu pairs at 6.15 Å and all at 6.17 Å", "energy_meV_per_magnetic_atom": 12.7}]}, "structure": {"cell": {"a": 8.299, "b": 9.127, "c": 6.147, "beta": 132.07}, "sites": [["Rb", "4g", 0, 0.2457, 0], ["Hg", "2c", 0, 0, 0.5], ["Pu", "2d", 0, 0.5, 0.5], ["O", "4h", 0, 0.2943, 0.5], ["O", "4i", 0.2193, 0, 0.4624], ["O", "4i", 0.3124, 0, 0.0902]], "relaxed_in": "r²SCAN", "starting_structure": "a calculated one from the Alexandria database"}, "ground_state": {"method": "r²SCAN", "program": "dft", "energy_above_hull_meV_per_atom": 60}, "notes_on_the_results": {"notes": ["By their coarse meshes of k-points, the list's energies can be several meV off.", "The polarisation is averaged over about 0.1 eV, and is negative since it favours the minority spin.", "This is the lowest state found from eight collinear starts. The list's distances and energies, per Pu, are from rougher runs with fewer k-points, on the structure relaxed from parallel spins. With the two compared states relaxed and with the full k-points, the best other state (spins opposed in all of the pairs at 6.15 Å and half at 6.17 Å) lies 5.9 meV per Pu higher. The list leaves out further states, from +27 up.", "It is a half-metal, with its gap in the majority spin. r²SCAN puts the filled 5f levels of plutonium too high and the empty ones too low, which can close a gap, and then makes its magnetic order and spin polarisation unreliable. Such salts are usually insulators, so the real crystal may well have a gap.", "Spin–orbit coupling takes the ground state's density of states at the Fermi level from 0.60 to 0.41 per eV per atom. So large a change may come from a sharp peak, and is then unreliable."]}}